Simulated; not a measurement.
{"formula": "MoTe2", "space_group": "R3m", "property": "point defect", "of": {"defect": "F on Te's site", "site": ["Te", "3a", 0, 0, 0.2494]}, "method": {"name": "r²SCAN+rVV10 supercell at one k-point, searched from several starting structures in PBEsol, corrected for its size, and set against HSE06's band edges", "program": "VASP 6.6.1, with our DFT code for the band edges and the permittivity, and pydefect 0.10.1 for the correction", "known_error": "Twenty donors' levels were 0.15 eV from measured ones on average, but the seven deeper than 0.1 eV were 0.4 off and the worst 1.4; formation energies were 0.5 eV off for Schottky and Frenkel pairs, nearly all in halides, and a like calculation of neutral oxygen vacancies was 0.8 eV off."}, "notes": ["F₂ is taken as no richer than at 1000 K and 1 bar, and all else is at 0 K.", "The remaining notes are on the crystal's structure and ground state.", "Without spin–orbit coupling, a narrow gap in r²SCAN+rVV10 of a compound of Sb, Te, Hg or Tl can be too wide as well as too narrow."], "caution": "Some of these results are doubtful; see the notes after them.", "values": {"host_band_gap_eV": 1.25, "stable_charges": [1, 0, -1], "transition_levels": [{"charges": "+1/0", "above_valence_band_eV": 0.78, "below_conduction_band_eV": 0.46}, {"charges": "0/-1", "above_valence_band_eV": 1.22, "below_conduction_band_eV": 0.02}], "formation_energy_with_fermi_level_at_valence_band_top_eV": {"+1": 1.1, "0": 1.88, "-1": 3.1}, "formation_energy_with_fermi_level_in_mid_gap_eV": 1.73, "growth_for_these_energies": {"favours_the_defect": "most", "chemical_potentials_from_elements_at_0_K_eV": {"F": -3.4, "Te": -0.34}, "in_equilibrium_with": ["solid Mo₃Te₄ from the Materials Project", "solid MoF₃ from the Materials Project"]}, "unpaired_electrons": {"+1": 0, "0": 1, "-1": 0}, "capture_of_a_carrier": {"charge_before": 0, "captures": "hole", "zero_phonon_line_eV": 0.78, "relaxation_energy_eV": 0.42, "mean_phonon_energy_meV": 15, "huang_rhys_factor": 27.1, "classical_barrier_to_nonradiative_capture_eV": 0.08, "emission_peak_if_radiative_eV": 0.36, "emission_width_at_300_K_eV": 0.35}}, "structure": {"cell": {"a": 3.546, "c": 21.336}, "sites": [["Mo", "3a", 0, 0, 0], ["Te", "3a", 0, 0, 0.2494], ["Te", "3a", 0, 0, 0.4174]], "relaxed_in": "r²SCAN+rVV10", "starting_structure": "a calculated one from the Alexandria database"}, "ground_state": {"method": "r²SCAN+rVV10", "program": "our DFT code", "energy_above_hull_meV_per_atom": 0, "magnetic_order": "none"}, "notes_on_the_results": {"notes": ["Charges from +1 to −1 were calculated, in a supercell of 48 atoms whose images lie 10.8 Å apart. There, at one mean-value k-point, away from Γ, VASP relaxed ten defect structures with PBEsol, and then, with r²SCAN+rVV10, the best at each charge that the defect held. A relaxation stops, often at its first step in the second functional, once it is predicted to gain under 4 meV more in the first or 8 meV in the second, and that gain is counted. One that runs out of steps may have up to 50 meV left. The size correction (after Kumagai and Oba) uses a static permittivity of 9 to 20 by axis. Of two sites it is on the one that is lowest at a charge of +1, by 0.02 eV in PBEsol. Its other charges were started only there, and on another site its levels may differ.", "Aligned by the mean electrostatic potential, HSE06's valence-band top lies 0.22 eV below r²SCAN+rVV10's, and its conduction-band bottom 0.12 eV above r²SCAN+rVV10's, whose gap is 0.91 eV with the supercell's settings. These values leave out spin–orbit coupling, which narrows the ground state's gap by 0.02 eV. Unless it is said below, a deep level stays put while those edges move, so its depth changes by that edge's shift.", "At a charge of +1, it has 3 Mo at 2.25 Å, where Te had 3 Mo at 2.72 Å, and lies 0.7 Å off the site. At a charge of 0, with one unpaired electron and 67% of the atoms' spin on one Mo, it has 3 Mo at 2.18 to 2.87 Å, where Te had 3 Mo at 2.72 Å, and lies 0.7 Å off the site. At a charge of −1, it has 2 Mo at 2.18 Å, where Te had 3 Mo at 2.72 Å (of which 1 Mo is now 3.10 Å away), and lies 0.6 Å off the site.", "At a charge of 0 the defect can capture a hole from the valence-band top, which frees 0.78 eV. The atoms then move, by 4.1 amu^½ Å in mass-weighted distance, and give 0.42 eV to phonons, so the emission peaks at 0.36 eV. By the forces that set off that motion, the phonons' mean energy is 15 meV, and so the Huang–Rhys factor is 27. That makes the band 0.19 eV wide at half its height in the cold, and 0.35 eV at 300 K. The two states' parabolas cross 0.08 eV up, which is the classical barrier to capture without light. Any error in HSE06's gap passes into these energies. Stiff modes rule the phonons' mean energy, so the Huang–Rhys factor is a lower bound. In our tests in GaN, this method's emission peaks were 0.15 to 0.9 eV too low.", "The level (0/−1) lies inside r²SCAN's own conduction band, and would leave the gap if it moved with that edge to HSE06's. The level (0/−1) lies so near the conduction-band bottom that the charge −1 may not be stable. Only the nearest neighbours are listed, so longer bonds may be left out."]}, "run_times": {"this_property": ["Our DFT code, r²SCAN single point, 2 runs (3 atoms): 6 s (196 k-points) and 7 s (578 k-points) on 4 vCPUs (AMD EPYC).", "Our DFT code, r²SCAN single point with band energies, 3 runs (3 atoms): from 7 s (196 k-points, bands at 95 k-points) to 7 s (256 k-points, bands at 4 k-points) on 4 vCPUs (AMD EPYC), summing to 21 s.", "Our DFT code, HSE06 single point with band energies (3 atoms, 256 k-points, bands at 4 k-points): 49 s on 16 vCPUs (AMD EPYC).", "Our DFT code, r²SCAN DFPT Γ-point phonons, permittivity and Born charges with their ground state (3 atoms, 338 k-points, further k-points of its own for the field's response): 42 s on 4 vCPUs (AMD EPYC).", "pydefect, finite-size charge corrections, 11 runs: 2 to 4 s each on 4 vCPUs (AMD EPYC), summing to 28 s.", "Its runs, timed or not, include those on the perfect crystal, and any on an element, but not those behind its hull of competing phases."]}}